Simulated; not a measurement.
{"formula": "Li2BaSnTe4", "space_group": "I-42m", "property": "spin–orbit splittings at the band edges", "method": {"name": "r²SCAN with spin–orbit coupling", "program": "dft", "known_error": "In our tests on 11 semiconductors with no atom heavier than tellurium, r²SCAN's split-off energies were typically 5% under the measured ones (in Carrier and Wei, arXiv:cond-mat/0403409), while its gaps are usually too narrow, and its spin splittings have had only one test against measurement (Sakano et al., arXiv:1205.3005)."}, "notes": ["The bands, and so the gap, were made self-consistent with spin–orbit coupling, with no atom moved.", "Coordinates of k are in the reciprocal axes of the conventional cell.", "The remaining notes are on the crystal's structure and ground state.", "Without spin–orbit coupling, a narrow gap in r²SCAN+rVV10 of a compound of Sb, Te, Hg or Tl can be too wide as well as too narrow."], "values": {"r²SCAN_gap_without_the_coupling_eV": 0.84, "r²SCAN_gap_with_the_coupling_eV": 0.84, "valence_top_at": "zone-boundary point k = (0, 0, 1)", "conduction_bottom_at": "zone-boundary point k = (0, 0, 1)", "valence_spin_splitting_meV": 2, "valence_spin_splitting_coefficient_α_eV_Å": 0.11, "conduction_spin_splitting_meV": 0, "conduction_spin_splitting_coefficient_α_eV_Å": "under 0.05"}, "structure": {"cell": {"a": 7.72, "c": 8.914}, "sites": [["Li", "4d", 0, 0.5, 0.25], ["Ba", "2a", 0, 0, 0], ["Sn", "2b", 0, 0, 0.5], ["Te", "8i", 0.2065, 0.2065, 0.3238]], "relaxed_in": "r²SCAN+rVV10", "starting_structure": "a calculated one, made by putting other elements into a structure from the Materials Project or the Crystallography Open Database and relaxing it with the learned potential PET-OMat"}, "ground_state": {"method": "r²SCAN+rVV10", "program": "dft", "energy_above_hull_meV_per_atom": 2, "magnetic_order": "none"}, "notes_on_the_results": {"notes": ["Without the coupling, the valence edge at the zone-boundary point k = (0, 0, 1) has three levels within 578 meV. With it, the second pair of levels there lies 483 meV lower than the first, and the third 845 meV lower. The closest fit to one threefold level has a split-off energy of 455 meV. That doesn't count as a value, since levels so far apart may be unrelated, and fit by chance.", "Without the coupling, the conduction edge isn't a threefold level that lies clear of the other bands, so it gets no split-off energy.", "Spins at the valence edge: the band's two branches lie 1.9 meV apart. The edge lies 0.011 Å⁻¹ from the zone-boundary point k = (0, 0, 1), where time reversal makes them meet, and under 1 meV higher than the band there. Near that point they part by 2αk, with a linear coefficient α of 0.11 eV Å across [0 0 1] and next to nothing along it. The spins turn the opposite way to k as k goes round the point, in Dresselhaus's pattern. Their component along any one axis makes up at most 50% of their squared length, with each direction of k weighted by its splitting squared. Rashba's pattern makes up 0% of the spins' squared length, with the same weights.", "Spins at the conduction edge: the band's two branches lie within 1 meV of each other. Near the zone-boundary point k = (0, 0, 1) they have no splitting that is linear in k, or one with a coefficient under 0.05 eV Å. The fit gives about 0.008, which is too small to be resolved here."]}, "run_times": {"this_property": ["r²SCAN single point, 2 runs (8 atoms): 8 s (45 k-points) and 14 s (192 k-points) on 4 vCPUs (Intel Xeon).", "r²SCAN single point with band energies, 2 runs (8 atoms, 5×5×5 k-mesh): 10 s (bands at 3 k-points) and 40 s (bands at 61 k-points) on 4 vCPUs (Intel Xeon).", "r²SCAN+SOC single point with band energies (8 atoms, 75 k-points, with a search for the band edges over many further k-points): 34 s on 16 vCPUs (AMD EPYC).", "Together these used 14 vCPU-minutes."]}}